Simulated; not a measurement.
{"formula": "KF2", "space_group": "C2", "property": "effective masses", "method": {"name": "r²SCAN without spin–orbit coupling or phonons, as the bare bands' conductivity masses, averaged over each edge's carriers at 300 K", "program": "The DFT code and BoltzTraP2 26.3.1"}, "notes": ["A carrier's mass is the harmonic mean over directions.", "The distance to the next band is the least at one k-point, among the states within 0.1 eV of the edge.", "A density-of-states mass is that of one band with both spins which would hold as many carriers.", "The moments are held in their order, which a real crystal may have lost at 300 K. Another order, even of nearly the same energy, can halve or double a heavy mass.", "Values are capped at 50 mₑ. A heavier mass is only rough, and the interpolation's noise can make it far too light.", "Coordinates of k are in the reciprocal axes of the conventional cell.", "The remaining notes are on the crystal's structure and ground state.", "Where the moments lie on non-metals, the gap in r²SCAN can be far narrower than a hybrid functional's.", "r²SCAN can choose the wrong magnetic order, or give one to a crystal that really has none."], "caution": "Some of these results are doubtful; see the notes after them.", "values": {"electron_mass_mₑ": "over 50", "electron_masses_by_direction_mₑ": {"along a": 42, "along b": "over 50", "normal to the ab plane": "over 50"}, "electron_density_of_states_mass_mₑ": 22, "effective_density_of_conduction_states_at_300_K_per_cm3": 2.5e+21, "conduction_bottom_at": "near k = (0.01, 0.31, −0.06)", "distance_to_the_next_conduction_band_of_its_spin_eV": 0.0, "distance_to_the_conduction_bottom_of_the_other_spin_eV": 0.06, "hole_mass_mₑ": 16, "hole_masses_by_direction_mₑ": {"along b": 5.8, "at 3° from a": "over 50", "at 3° from the normal to the ab plane": "over 50"}, "hole_density_of_states_mass_mₑ": 13, "effective_density_of_valence_states_at_300_K_per_cm3": 1.2e+21, "valence_top_at": "near k = (0.01, 0.5, −0.01)", "distance_to_the_next_valence_band_of_its_spin_eV": 0.01, "distance_to_the_valence_top_of_the_other_spin_eV": 0.09}, "structure": {"cell": {"a": 15.002, "b": 4.302, "c": 7.091, "beta": 106.04}, "sites": [["K", "2a", 0, 0, 0], ["K", "2b", 0, 0.3213, 0.5], ["K", "4c", 0.2145, 0.6869, 0.7285], ["F", "4c", 0.0701, 0.5049, 0.8622], ["F", "4c", 0.0817, 0.84, 0.3809], ["F", "4c", 0.1629, 0.1759, 0.9192], ["F", "4c", 0.1694, 1.1747, 0.488]], "relaxed_in": "r²SCAN", "starting_structure": "a calculated one from the Alexandria database"}, "ground_state": {"method": "r²SCAN", "program": "dft", "energy_above_hull_meV_per_atom": 35, "magnetic_order": "ferrimagnetic"}, "notes_on_the_results": {"notes": ["Electrons, whose edge lies at a point near k = (0.01, 0.31, −0.06): 42.0 mₑ along a, 52 along b and 2200 normal to the ab plane, with a harmonic mean of 69. Their density-of-states mass, that of one band with both spins which would hold as many carriers as all their valleys do, is 21.7 mₑ. At the edge's own wavevector, the next band of its spin lies 0.08 eV higher. Among the states within 0.1 eV of the edge, that vertical distance falls to zero. The other spin's edge lies about 0.06 eV higher.", "Holes, whose edge lies at a point near k = (0.01, 0.5, −0.01): 5.81 mₑ along b, 77 at 3° from a and 250 at 3° from the normal to the ab plane, with a harmonic mean of 15.9. Their density-of-states mass, that of one band with both spins which would hold as many carriers as all their valleys do, is 12.9 mₑ. At the edge's own wavevector, the next band of its spin lies 0.05 eV lower. Among the states within 0.1 eV of the edge, that vertical distance falls to about 0.01 eV. The other spin's edge lies about 0.09 eV lower.", "The gap of these bands, 2.39 eV, is well under HSE06's, 4.35, so their edges may be other states than the real ones, or have other shapes.", "The remaining notes are on the crystal's structure and ground state.", "The crystal's relaxation moved far from the starting structure.", "The crystal lies 35 meV per atom above another structure of this formula, one from our own calculations in space group I4/mmm.", "Its opposed F moments are equal, as in an antiferromagnet, and it counts as ferrimagnetic only because no symmetry relates their sites."], "on_the_method": {"known_error": "We have no test on magnets or on bands as narrow as its electrons' and holes', whose masses depend strongly on the functional, and whose real carriers often hop as small polarons."}}, "run_times": {"this_property": ["r²SCAN single point with band energies, 5 runs (12 atoms, 200 k-points, spin-polarised): from 25 s (bands at 2 k-points) to 62 s (bands at 320 k-points) on 16 vCPUs (Intel Xeon), summing to 3.6 min.", "BoltzTraP2, band interpolation and Boltzmann transport (12 atoms, 16 bands, 268 irreducible k-points): 8 s on 4 vCPUs (Intel Xeon).", "Together these used 58 vCPU-minutes."]}}